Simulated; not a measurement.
{"formula": "LaPt2", "space_group": "Fd-3m", "property": "relaxed structure and ground state", "method": {"name": "r²SCAN", "program": "VASP 6.6.1", "in_general": "The crystal is relaxed with density functional theory in VASP, a plane-wave PAW code, using r²SCAN, a meta-GGA functional, with spin. DFT starts from a learned potential's guess (PET-MAD or PET-OMat) where that lies near the starting structure, and from the starting structure too where the guess goes far. A few collinear magnetic orders are tried wherever a moment survives, and the relaxation keeps the starting symmetry unless such an order lowers it. All this is at 0 K, for perfectly ordered crystals, without zero-point energy, spin–orbit coupling, a Hubbard U or long-range dispersion forces. VASP gives the energies, forces and stresses, and our own optimiser moves the atoms and the cell, with the stress corrected for the finite cutoff."}, "structure": {"origin_choice": 2, "cell": {"a": 7.817}, "sites": [["La", "8a", 0.125, 0.125, 0.125], ["Pt", "16d", 0.5, 0.5, 0.5]], "relaxed_in": "r²SCAN", "starting_structure": "a measured one from the Crystallography Open Database", "before_relaxation": {"space_group": "Fd-3m", "origin_choice": 2, "cell": {"a": 7.781}, "sites": [["La", "8a", 0.125, 0.125, 0.125], ["Pt", "16d", 0.5, 0.5, 0.5]]}}, "values": {"volume_Å3_per_atom": 19.91, "density_g_per_cm3": 14.71, "formation_energy_eV_per_atom": -1.161, "cohesive_energy_eV_per_atom": 6.24, "band_gap_eV": 0.0, "magnetic_order": "none"}, "measured": ["Measured at an unlisted temperature: a = 7.781 Å (Erdmann and Keller, Journal of Solid State Chemistry 7, 40, 1973; COD 1523578). The relaxed volume is 1.4% larger."], "notes_on_the_results": {"notes": ["Relaxed LaPt₂: space group Fd-3m, 6 atoms in the primitive cell, 19.91 Å³ per atom, 14.71 g/cm³", "Neighbours: La has 12 Pt at 3.24 Å and 4 La at 3.39 Å. Pt has 6 Pt at 2.76 Å and 6 La at 3.24 Å [icosahedron].", "Formation energy: −1.161 eV per atom, from double hcp La (space group P6_3/mmc) and fcc Pt (space group Fm-3m).", "Cohesive energy: 6.24 eV per atom, from free atoms. The elements' own are La 3.93, Pt 5.65. These all leave out spin–orbit coupling, which usually lowers a free atom's energy more than a bound one's, and so would probably lower the crystal's cohesive energy by up to about 0.38 eV per atom.", "Magnetism: no moments. No lower state came from starting with parallel spins.", "Band gap (r²SCAN): none, so it is a metal. The density of states at the Fermi level, averaged over about 0.1 eV, is 0.30 per eV per atom."]}, "run_times": {"this_calculation": ["VASP, r²SCAN single point, 4 runs (6 atoms): from 89 s (4×4×4 k-mesh, spin-polarised, light settings) to 3.1 min (6×6×6 k-mesh, spin-polarised, light settings) on 4 vCPUs (AMD EPYC), summing to 8.6 min.", "The learned potential PET-OMat, finite-difference Hessian to precondition DFT's relaxation (6 atoms): 8 s on 4 vCPUs (AMD EPYC).", "VASP, r²SCAN relaxation (6 atoms, 6×6×6 k-mesh, 2 steps): 4.2 min on 4 vCPUs (AMD EPYC).", "VASP, r²SCAN single point with band energies (6 atoms, 7×7×7 k-mesh, bands at 248 k-points): 20 min on 4 vCPUs (AMD EPYC).", "Together these used 2.2 vCPU-hours."]}}